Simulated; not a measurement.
{"formula": "Mn2RhAu6", "space_group": "C2/m", "property": "relaxed structure and formation energy", "method": {"name": "r²SCAN", "program": "our DFT code", "known_error": "On magnetic metals in our tests, it missed measured formation enthalpies by 0.08 eV per atom and volumes by 2% on average. Its competing phases and elements may have used any of our builds. Put on one zero, their energies agreed within 0.13 meV per atom in nine of ten, but about one magnetic run in fifty ended in another state."}, "notes": ["A learned potential took the relaxation's first steps, and DFT finished it. No distortion of lower symmetry was looked for, except any that an order of spins or orbitals brings, so the crystal may be unstable against one.", "The values with spin–orbit coupling rest on a further run, with no atom moved and the spins started along c. All the others leave it out. In our tests on six compounds, our DFT code and VASP differed by 0.01 eV per atom on average in the coupling's effect on the formation energy.", "The hull is built from a list of measured and predicted phases of these elements, in the same method. Most of those were relaxed by a learned potential and then loosely by DFT, which in a few left the potential's cell as it was.", "In our tests the cohesive energies of 22 transition metals missed by 0.4 eV per atom on average, and a compound carries its elements' errors in proportion.", "The states at the Fermi level are averaged over about 0.1 eV.", "A label such as Au1 counts that element's sites, in the structure's order.", "The formation energy is relative to antiferromagnetic δ-Mn (lower in r²SCAN than its usual form), fcc Rh and fcc Au.", "Our list of phases has no other structure of this formula, so none was compared.", "r²SCAN can give a metal moments that are too large, or that the real one lacks, and can choose the wrong order."], "structure": {"cell": {"a": 12.483, "b": 3.905, "c": 6.446, "beta": 108.5}, "sites": [["Mn", "4i", 0.4467, 0, 0.6869], ["Rh", "2a", 0, 0, 0], ["Au", "4i", 0.1038, 0, 0.6631], ["Au", "4i", 0.216, 0, 0.3352], ["Au", "4i", 0.3367, 0, -0.0002]], "relaxed_in": "r²SCAN", "before_relaxation": {"source": "a calculated one from the Alexandria database", "space_group": "C2/m", "cell": {"a": 12.548, "b": 3.946, "c": 6.489, "beta": 108.68}, "sites": [["Mn", "4i", 0.4461, 0, 0.6887], ["Rh", "2a", 0, 0, 0], ["Au", "4i", 0.1037, 0, 0.6611], ["Au", "4i", 0.2173, 0, 0.3347], ["Au", "4i", 0.3372, 0, 0.0015]]}}, "values": {"formation_energy_eV_per_atom": -0.204, "energy_above_hull_meV_per_atom": 12, "cohesive_energy_eV_per_atom": 3.81, "band_gap_eV": 0.0, "states_at_fermi_level_per_eV_per_atom": 0.29, "unenhanced_sommerfeld_coefficient_mJ_per_K2_per_mol_of_atoms": 0.69, "density_g_per_cm3": 15.54, "volume_Å3_per_atom": 16.55, "magnetic_order": "antiferromagnetic", "kind_of_order_is_decided_in_this_method": true, "net_moment_μB_per_formula_unit": 0.0, "formation_energy_with_spin_orbit_eV_per_atom": -0.215, "band_gap_with_spin_orbit_eV": 0.0, "states_at_fermi_level_with_spin_orbit_per_eV_per_atom": 0.3, "dimensions_of_bonding": 3, "is_polar": false, "nearest_neighbours_Å": {"Mn–Rh": 2.73, "Au–Au": 2.77, "Mn–Au": 2.78}, "neighbours": {"Mn": "2 Rh at 2.73 Å, 9 Au at 2.78 to 3.05 Å and 1 Mn at 3.10 Å [cuboctahedron]", "Rh": "4 Mn at 2.73 Å and 8 Au (4 at 2.82, 2 at 2.86 and 2 at 2.87 Å) [cuboctahedron]", "Au1": "7 Au at 2.77 to 3.03 Å, 4 Mn (2 at 2.81 and 2 at 2.90 Å) and 1 Rh at 2.86 Å [cuboctahedron]", "Au2": "3 Mn (2 at 2.79 and 1 at 3.05 Å), 8 Au at 2.81 to 3.00 Å and 1 Rh at 2.87 Å [cuboctahedron]", "Au3": "2 Mn at 2.78 and 2.81 Å, 2 Rh at 2.82 Å and 8 Au at 2.83 to 3.03 Å [cuboctahedron]"}, "shortest_distances_of_other_pairs_Å": {"Rh–Rh": 3.91}, "lowest_mixture_of_other_formulas": [{"formula": "MnAu4", "space_group": "I4/m", "share_of_atoms": 0.802, "formation_energy_eV_per_atom": -0.199, "structure_is_from": "the Materials Project"}, {"formula": "MnRh7", "space_group": "Fm-3m", "share_of_atoms": 0.099, "formation_energy_eV_per_atom": -0.129, "structure_is_by_analogy": true}, {"formula": "Mn2RhAu", "space_group": "I4/mmm", "share_of_atoms": 0.099, "formation_energy_eV_per_atom": -0.437, "structure_is_from": "our own calculations"}], "energy_above_that_mixture_meV_per_atom": 12}, "notes_on_the_results": {"notes": ["Its electrons could fill whole bands, but these overlap the next by at least 1.27 eV."]}, "run_times": {"relaxation_and_ground_state": ["The learned potential PET-OMat, first guess at the structure, which DFT may not use (9 atoms): 10 s on 4 vCPUs (AMD EPYC).", "Our DFT code, r²SCAN single point (9 atoms, 72 k-points, spin-polarised): 12 s on 4 vCPUs (AMD EPYC).", "Our DFT code, r²SCAN single point, 17 runs (spin-polarised): from 11 s (9 atoms, 360 k-points, light settings) to 42 s (18 atoms, 192 k-points, light settings) on 16 vCPUs, summing to 7.0 min.", "Our DFT code, r²SCAN relaxation, 4 runs (spin-polarised, 5 steps): from 18 s (9 atoms, 270 k-points) to 37 s (18 atoms, 135 k-points) on 16 vCPUs (AMD EPYC), summing to 2.0 min.", "Our DFT code, r²SCAN single point with band energies (18 atoms, 320 k-points, bands at 232 k-points, spin-polarised): 86 s on 16 vCPUs (AMD EPYC).", "Our DFT code, r²SCAN single point with density of states (18 atoms, 81 k-points, 648-point k-mesh for the density of states, spin-polarised): 57 s on 16 vCPUs (AMD EPYC).", "Our DFT code, r²SCAN+SOC single point with density of states (18 atoms, 81 k-points, 648-point k-mesh for the density of states): 2.6 min on 16 vCPUs (AMD EPYC).", "Together these used 3.8 vCPU-hours."]}}